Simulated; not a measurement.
{"formula": "CsTmZnSe3", "space_group": "Cmcm", "property": "point defect", "of": {"defect": "Mg on Tm's site"}, "method": {"name": "HSE06 supercell at one k-point, with the atoms held where r²SCAN+rVV10 left them after a search in PBEsol, and corrected for its size", "program": "VASP 6.6.1, with our DFT code for the band gap and the permittivities, and pydefect 0.10.1 for the correction", "known_error": "Only two deep acceptors' levels were checked, which were 0.06 and 0.13 eV deeper than measured; it binds localised holes less deeply than our study in r²SCAN, by up to 2 eV in the widest gaps."}, "notes": ["Charges from +1 to −1 were calculated, in a supercell of 48 atoms whose images lie 10.0 Å apart. There, at one mean-value k-point, away from Γ, VASP relaxed nine defect structures with PBEsol, and then, with r²SCAN+rVV10, the best at each charge that the defect held. A relaxation stops, often at its first step in the second functional, once it is predicted to gain under 4 meV more in the first or 8 meV in the second, and that gain is counted. One that runs out of steps may have up to 50 meV left. The size correction (after Kumagai and Oba) uses a static permittivity of 6.7 to 12.2 by axis.", "This Mg has no valence electron left to give once the defect's charge is −1, so at +1 the further holes are on the host's atoms. Only the nearest neighbours are listed, so longer bonds may be left out.", "The remaining notes are on the crystal's structure and ground state.", "Tm is calculated as trivalent, with its 4f electrons held in the core, so their moment and levels are left out. Its PAW file is pslibrary's, regenerated with an added f projector that was set by agreement with VASP.", "Tm's empty 4f level may really lie below the conduction band, and narrow the gap.", "The gap in r²SCAN+rVV10 is usually too narrow, unless a real 4f level lies inside it."], "caution": "Some of these results are doubtful; see the notes after them.", "values": {"host_band_gap_eV": 3.07, "stable_charges": null, "transition_levels": [{"charges": "+1/-1", "above_valence_band_eV": null, "below_conduction_band_eV": null}]}, "structure": {"cell": {"a": 4.08, "b": 15.806, "c": 10.761}, "sites": [["Cs", "4c", 0, 0.2583, 0.25], ["Tm", "4a", 0, 0, 0], ["Zn", "4c", 0, 0.5407, 0.25], ["Se", "4c", 0, 0.946, 0.25], ["Se", "8f", 0, 0.3822, 0.5556]], "relaxed_in": "r²SCAN+rVV10", "starting_structure": "a measured one from the Crystallography Open Database"}, "ground_state": {"method": "r²SCAN+rVV10", "program": "our DFT code", "energy_above_hull_meV_per_atom": 0, "magnetic_order_without_4f_moments": "none"}, "notes_on_the_results": {"notes": ["VASP then ran HSE06 on four of the defect's structures and on the perfect cell, with the atoms held. Those are the states that were stable in r²SCAN or might become so, and the hybrid hasn't tested any other charge. The valence-band top is the perfect cell's highest level, moved by r²SCAN's step from its k-point to the true top, and the gap of 3.1 eV is HSE06's by our DFT code. The 4f electrons of Tm are held in the core, so any band edge, level or trapping that they would bring is left out.", "As the Fermi level rises through the gap, the defect's charge seems to go from +1 to −1. (+1/−1) isn't settled: at a charge of 0, the study in r²SCAN, with self-interaction taken out, traps its hole, and the hybrid binds it less than that study does, and by under 0.6 eV if at all, on a structure from that study. Whatever that state's energy, the charges +1 and −1 cross 0.43 eV above the valence-band top and 2.64 eV below the conduction-band bottom, so the acceptor level is at least that deep. The charge of +1 may not be stable at all, since the state at a charge of 0 may lie lower.", "Counting from the valence-band top, the study from r²SCAN+rVV10's energies, in the same gap, has (0/−1) at 0.63 eV. That study's energy at a charge of 0 isn't plain r²SCAN's, whose self-interaction tends to spread a carrier. The trapped hole's energy is taken from its orbital, as calculated in the same structure without that carrier.", "At a charge of −1, it has 6 Se at 2.77 to 2.82 Å and 4 Zn at 3.41 Å, where Tm had 6 Se at 2.82 Å and 4 Zn at 3.44 Å. At a charge of +1, it has 6 Se at 2.55 to 2.85 Å and 2 Zn at 3.19 Å, where Tm had 6 Se at 2.82 Å and 4 Zn at 3.44 Å (of which 2 Zn are now 3.77 Å away), and lies 0.5 Å off the site, and 2 Se atoms have moved 0.7 to 0.8 Å towards the defect's site, and two Se have formed a bond of 2.44 Å.", "With self-interaction taken out, the study in r²SCAN traps a hole 0.63 eV from the valence-band top, at a charge of 0. Methods can differ by half an eV or more on such a carrier, even on one structure.", "These further numbers aren't settled. A state at a charge of 0 isn't counted, since a carrier is bound less than in r²SCAN with its self-interaction taken out. If it is counted, then by HSE06's own states, at +1, 0 and −1, the metastable (0/−1) lies 0.31 eV above the valence-band top.", "No starting structure put a second hole into the first one's distortion, so a state with two may lie lower than any here, which would deepen its level or add one.", "HSE06 often makes so wide a gap too narrow, by a few tenths of an eV or, in the widest, by over 2 eV, so levels may lie further from one edge or both than is given, and one just inside the true gap may be missed."]}, "run_times": {"this_property": ["Our DFT code, r²SCAN single point, 2 runs (12 atoms): 14 s (48 k-points) and 20 s (120 k-points) on 4 vCPUs (Intel Xeon).", "Our DFT code, r²SCAN single point with band energies (12 atoms, 48 k-points, bands at 52 k-points): 13 s on 16 vCPUs (Intel Xeon).", "Our DFT code, r²SCAN single point with band energies, 2 runs (12 atoms): 13 s (48 k-points, bands at 8 k-points) and 27 s (81 k-points, bands at 4 k-points) on 4 vCPUs (Intel Xeon).", "Our DFT code, HSE06 single point with band energies (12 atoms, 48 k-points, bands at 1 k-point): 2.8 min on 16 vCPUs (Intel Xeon).", "Our DFT code, r²SCAN DFPT Γ-point phonons, permittivity and Born charges with their ground state (12 atoms, 81 k-points, 768-point k-mesh for the field's response in a reduced basis): 26 min on 16 vCPUs (Intel Xeon).", "pydefect, finite-size charge corrections, 15 runs: 2 to 3 s each on 4 vCPUs, summing to 34 s.", "Its runs, timed or not, include those on the perfect crystal, and the semilocal search for the defect's structures."]}}